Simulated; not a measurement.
{"formula": "Ca2MgNi9", "space_group": "R-3m", "property": "relaxed structure and formation energy", "method": {"name": "r²SCAN", "program": "dft", "known_error": "On magnetic metals in our tests, it missed measured formation enthalpies by 0.08 eV per atom and volumes by 2% on average. Its competing phases and elements may have used any of our builds. Put on one zero, their energies agreed within 0.13 meV per atom in nine of ten, but about one magnetic run in fifty ended in another state."}, "notes": ["A learned potential took the relaxation's first steps, and DFT finished it. No distortion of lower symmetry was looked for, except any that an order of spins or orbitals brings, so the crystal may be unstable against one.", "The hull is built from a list of measured and predicted phases of these elements, in the same method. Most of those were relaxed by a learned potential and then loosely by DFT, which in a few left the potential's cell as it was.", "In our tests the cohesive energies of 22 transition metals missed by 0.4 eV per atom on average, and a compound carries its elements' errors in proportion.", "The states at the Fermi level are averaged over about 0.1 eV.", "A label such as Ni1 counts that element's sites, in the structure's order.", "The formation energy is relative to fcc Ca, hcp Mg and ferromagnetic fcc Ni.", "Our list of phases has no other structure of this formula, so none was compared.", "r²SCAN can give a metal moments that are too large, or that the real one lacks, and can choose the wrong order."], "caution": "Some of these results are doubtful; see the notes after them.", "structure": {"cell": {"a": 4.857, "c": 24.135}, "sites": [["Ca", "6c", 0, 0, 0.1385], ["Mg", "3a", 0, 0, 0], ["Ni", "3b", 0, 0, 0.5], ["Ni", "6c", 0, 0, 0.3325], ["Ni", "18h", 0.1658, 0.8342, 0.4129]], "relaxed_in": "r²SCAN", "before_relaxation": {"source": "a calculated one from the Open Quantum Materials Database", "space_group": "R-3m", "cell": {"a": 4.902, "c": 24.222}, "sites": [["Ca", "6c", 0, 0, 0.1389], ["Mg", "3a", 0, 0, 0], ["Ni", "3b", 0, 0, 0.5], ["Ni", "6c", 0, 0, 0.3327], ["Ni", "18h", 0.1662, 0.8338, 0.4136]]}}, "values": {"formation_energy_eV_per_atom": -0.064, "energy_above_hull_meV_per_atom": 56, "cohesive_energy_eV_per_atom": 4.04, "band_gap_eV": 0.0, "states_at_fermi_level_per_eV_per_atom": 0.71, "unenhanced_sommerfeld_coefficient_mJ_per_K2_per_mol_of_atoms": 1.67, "density_g_per_cm3": 6.39, "volume_Å3_per_atom": 13.7, "magnetic_order": "ferromagnetic", "kind_of_order_is_decided_in_this_method": false, "net_moment_μB_per_formula_unit": 3.49, "dimensions_of_bonding": 3, "is_polar": false, "nearest_neighbours_Å": {"Ni–Ni": 2.37, "Mg–Ni": 2.8, "Ca–Ni": 2.82}, "neighbours": {"Ca": "12 Ni (6 at 2.82, 3 at 2.89 and 3 at 3.12 Å), 3 Ca at 3.12 Å and 1 Mg at 3.34 Å", "Mg": "18 Ni (6 at 2.80 and 12 at 3.10 Å) and 2 Ca at 3.34 Å", "Ni1": "6 Ni at 2.52 Å and 6 Ca at 2.89 Å [icosahedron]", "Ni2": "9 Ni (3 at 2.37, 3 at 2.39 and 3 at 2.80 Å) and 3 Mg at 2.80 Å", "Ni3": "7 Ni at 2.37 to 2.52 Å, 3 Ca (2 at 2.82 and 1 at 3.12 Å) and 2 Mg at 3.10 Å [icosahedron]"}, "lowest_mixture_of_other_formulas": [{"formula": "Ca2Ni7", "space_group": "R-3m", "share_of_atoms": 0.75, "formation_energy_eV_per_atom": -0.105, "structure_is_from": "the Materials Project"}, {"formula": "MgNi2", "space_group": "P6_3/mmc", "share_of_atoms": 0.25, "formation_energy_eV_per_atom": -0.167, "structure_is_from": "the Materials Project"}], "energy_above_that_mixture_meV_per_atom": 56}, "notes_on_the_results": {"notes": ["The magnetic order is undecided, since the lowest states are too close to rank with confidence."]}, "run_times": {"relaxation_and_ground_state": ["The learned potential PET-OMat, first guess at the structure, which DFT may not use (12 atoms): 13 s on 4 vCPUs (AMD EPYC).", "r²SCAN single point, 8 runs (12 atoms): from 10 s (64 k-points, spin-polarised) to 58 s (256 k-points, spin-polarised, light settings) on 4 vCPUs (Intel Xeon), summing to 4.2 min.", "r²SCAN single point, 12 runs (spin-polarised): from 8 s (24 atoms, 128 k-points, light settings) to 81 s (24 atoms, 289 k-points) on 16 vCPUs, summing to 6.3 min.", "r²SCAN relaxation, 3 runs (spin-polarised, 5 steps): from 8 s (12 atoms, 256 k-points) to 35 s (24 atoms, 128 k-points) on 16 vCPUs, summing to 64 s.", "r²SCAN single point with band energies (12 atoms, 578 k-points, bands at 154 k-points, spin-polarised): 40 s on 16 vCPUs (Intel Xeon).", "Together these used 2.4 vCPU-hours."]}}